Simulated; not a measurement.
{"property": "core-level binding energies and their shifts (XPS)", "surface": "Ru(0001), with a full layer of H in fcc hollows", "species": "InMe3 (trimethylindium), adsorbed whole. No atom of it is within bonding distance of the surface, and it has no ordinary hydrogen bond.", "structure_from": "r²SCAN+rVV10 in our DFT code relaxed it, after a search with a learned potential. It's the lowest structure found in which the adsorbate stays whole, and its reactions, which may lead lower, weren't searched for. In that functional it lies at -0.73 eV from the clean slab and the free adsorbate.", "series": ["Core levels after adsorption of the compounds MMe3 on Ru(0001), with a full layer of H in fcc hollows, changing the central atom M", "Core levels after adsorption of InMe3 on Ru(0001), changing how the surface is ended"], "slab": "The slab was cut from the bulk crystal, with 4 atomic layers. The lowest 2 are held at the bulk's places. Here its cell has 64 Ru, 25 H, In and 3 C in all, on 1.01 nm², which makes 0.99 of the added species per nm².", "definition": "A binding energy is the energy that takes one electron out of that atom's core shell, with the other electrons relaxed and the nuclei held, as in the main line of an X-ray photoelectron spectrum (XPS). It counts from the Fermi level. For a shift from a gas, the clean face's work function is added. A shift is this line less the other, so that a positive one is a higher binding energy. Its initial-state part is the change in the depth of the shell's Kohn–Sham level without a hole, and its final-state part is the rest, which is negative where the hole is better screened. Satellites, multiplets and vibrations are left out.", "method": "Plane-wave PAW DFT in VASP 6.6.1, in r²SCAN, RPBE and PBEsol, all on that one structure, with a cutoff of 450 eV, real-space projectors, Gaussian smearing of 0.15 eV, a shifted 3×3 mesh, and the Coulomb kernel cut off across the vacuum. The PAW files are Ru, H, In_d and C. Each energy is the difference of two self-consistent total energies, with and without the hole (ΔSCF). The hole is spherical and has no spin, and the rest of the core is frozen. The runs have no spin. The electron goes to the Fermi level. Our own classical correction, for a charge and its mirror image with the calculated dipole, takes out the repulsion of the hole's periodic images. Charges are Bader's, from critic2, and count the hole's own. They're only a rough guide to a shift, since a hole makes its atom's basin swell, and the border between two atoms of one element moves easily. So a species' gain of Bader electrons overstates what the hole draws from the slab, most of all where its atom is bonded to the surface. A bond here is a distance within about 0.4 Å of the sum of two covalent radii.", "scale": "The calculation gives only differences, so each functional is made to match one measured line of each element, which no shift depends on: In 3d5/2 at 443.9 eV from the Fermi level in indium (as given by the X-Ray Data Booklet); C 1s at 290.84 eV in CH4 gas (as given by Wang and Chong, 2025); Ru 3d5/2 at 280 eV from the Fermi level in ruthenium (as given by the X-Ray Data Booklet).", "known_errors": "Our lab check was on faces of metals, clean and with atoms or small molecules. r²SCAN missed 19 measured shifts of the substrate's own top atoms by 0.07 eV on average, or 20% of their mean size (RPBE by 0.06 eV and PBEsol by 0.06 eV), and by 0.1 at most, and had the right sign in 15 of the 15 of 0.2 eV or more. It missed 34 binding energies by 0.20 eV on average, or 0.05% (RPBE by 0.26 eV and PBEsol by 0.27 eV), and by 0.7 at most. In a change of those from one species or surface to another it missed by 0.29 eV, or 23% of the changes' mean size. That met our own marks. It had no case like this one, with such a species on this sort of substrate, so these values' errors may be larger. The scale of In is set in a metallic crystal, and carries over to other materials less well. On such scales r²SCAN's binding energies of gases were off from measurements by -0.1 to +0.1 eV for Sn, -1.2 to -0.3 eV for Ti, -1.1 to -0.3 eV for Cr, +0.3 to +0.4 eV for Fe and +0.2 to +0.9 eV for Co (at most 0.3%), and no other element was tested. A distance between such a line and another element's has that error too, and shifts between like compounds should be surer. On the molecules by which we chose the PAW files, r²SCAN's shifts differed on average from those of all-electron PySCF, whose whole core relaxes, by 0.04 eV for In (2%; 3 molecules; 0.08 eV in the final-state part alone), 0.05 eV for C (1%; 10 molecules; 0.03 eV in the final-state part alone) and 0.34 eV for Ru (5%; 3 molecules; 0.07 eV in the final-state part alone). In tests on Al, Cu or Ru, a line moved by 0.02 eV on average and 0.07 at most with the holes twice as far apart, at the same coverage (6 holes, in PBEsol); by 0.01 eV on average and 0.02 at most with a finer k-mesh (6 holes, in PBEsol); by 0.04 eV on average and 0.14 at most with a cutoff of 600 eV and exact projectors (6 holes, in r²SCAN). At the top of a tall species the holes' distance moved one by 0.11 eV. No thicker slab of a metal was tested. No shift of a surface species from a free molecule was checked against measurements, and such a one also has the error of the face's vacuum level. The lines are for this coverage, and include the field of the species in the other cells. In three PBEsol tests outside metals, a quarter of the coverage moved a line by 0.14 to 0.37 eV, or 14 to 27% of the species' change to the vacuum level. A line also depends on its structure: bonds 0.02 Å shorter moved one molecule's Hf 4f by 0.22 eV.", "substrate": {"about": "Its own lines are of a hole in a supercell of 96 atoms of the bulk crystal, at the slab's calculated lattice. The scales' crystals have lattices of their own, so even a pure metal's line can differ a little from the one that sets its scale.", "binding_energy_eV": {"Ru 3d5/2": {"r²SCAN": 279.99, "RPBE": 280.0, "PBEsol": 279.99}}, "clean_face's_work_function_eV": {"r²SCAN": 5.0, "RPBE": 4.84, "PBEsol": 5.03}, "work_function_with_the_species_in_r²SCAN_eV": 5.03}, "lines": [{"line": "In 3d5/2", "atom": "In1", "which_is": "In in InMe3 (which has no bond to the surface), bonded to 3 C", "atoms_like_it_with_itself": 1, "bond_lengths_ang": {"C": [2.18, 2.18, 2.18]}, "height_over_the_clean_face's_outermost_heavy_atom_ang": 3.4, "doubt": "The hole draws much of an electron from the slab, although its species has no bond to the surface. That state may be weak in a spectrum, whose main line would then lie higher.", "binding_energy_eV": {"r²SCAN": 443.48, "RPBE": 443.47, "PBEsol": 443.44}, "shifts": [{"from": "free InMe3's In bonded to 3 C", "eV": {"r²SCAN": -2.01, "RPBE": -2.09, "PBEsol": -2.03}, "initial-state_part_in_r²SCAN_eV": -0.02, "final-state_part_in_r²SCAN_eV": -1.99}], "in_r²SCAN": {"bader_charge_without_and_with_the_hole_e": [1.17, 1.43], "species'_gain_of_bader_electrons_with_the_hole": 0.44, "correction_for_the_hole's_images_already_included_eV": -0.11}}, {"line": "C 1s", "atom": "C2", "which_is": "C in InMe3 (which has no bond to the surface), bonded to 3 H and In", "atoms_like_it_with_itself": 3, "bond_lengths_ang": {"H": [1.09, 1.09, 1.09], "In": [2.18]}, "height_over_the_clean_face's_outermost_heavy_atom_ang": 3.7, "binding_energy_eV": {"r²SCAN": 282.65, "RPBE": 282.74, "PBEsol": 282.76}, "shifts": [{"from": "free InMe3's C bonded to 3 H and In", "eV": {"r²SCAN": -1.7, "RPBE": -1.75, "PBEsol": -1.69}, "initial-state_part_in_r²SCAN_eV": 0.05, "final-state_part_in_r²SCAN_eV": -1.75}], "in_r²SCAN": {"bader_charge_without_and_with_the_hole_e": [-0.41, -1.2], "species'_gain_of_bader_electrons_with_the_hole": 0.28, "correction_for_the_hole's_images_already_included_eV": -0.2}}], "agreement_of_the_functionals": {"shifts_whose_sign_they_agree_on": 2, "shifts_whose_sign_they_disagree_on": 0, "their_mean_span": "0.07 eV, or 4% of the shifts' mean size"}, "structure": {"about": "In Å, with z along the outward normal. The atoms with lines are numbered, and the rest of the species and the slab's nearest atoms follow.", "cell_ang": [[10.788, 0.0, 0.0], [-5.394, 9.343, 0.0], [0.0, 0.0, 22.0]], "atoms": ["In1 0.00 0.00 0.00", "C2 1.88 -1.08 0.30", "C -0.01 2.16 0.30", "H -0.01 2.32 1.38", "H -0.89 2.63 -0.12", "H 0.89 2.63 -0.11", "H 2.73 -0.54 -0.12", "H 1.84 -2.08 -0.12", "H 2.01 -1.15 1.38", "C -1.87 -1.08 0.30", "H -2.01 -1.16 1.38", "H -2.72 -0.55 -0.12", "H -1.83 -2.09 -0.12", "H 0.01 3.12 -2.40", "H 2.69 7.77 -2.40", "H -2.68 7.77 -2.40", "H -1.35 0.78 -2.38", "H 1.37 0.78 -2.38", "H 0.01 -1.58 -2.38", "H -2.69 3.10 -2.37", "H -1.34 10.11 -2.37", "H 1.36 10.11 -2.37", "H 4.06 5.44 -2.37", "H -4.04 5.44 -2.37", "H 2.70 3.10 -2.37", "Ru -1.34 3.89 -3.41", "Ru 1.35 8.56 -3.41", "Ru -2.69 6.22 -3.41", "Ru -1.34 8.56 -3.41", "Ru 1.36 3.89 -3.41", "Ru 2.70 6.22 -3.41", "Ru 1.35 -0.78 -3.41", "Ru 0.01 1.55 -3.41", "Ru -1.34 -0.78 -3.41"]}, "run_times": ["the ground state of a slab in VASP, in PBEsol and then RPBE and then r²SCAN (93 atoms): 5,508 s on 16 vCPUs (AMD EPYC).", "a core hole of a slab in VASP, in PBEsol and then RPBE and then r²SCAN, 2 runs (93 atoms): 1,494 to 1,818 s each on 16 vCPUs (AMD EPYC, Intel Xeon)."]}